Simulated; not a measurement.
{"formula": "TlYCo2Cl8", "space_group": "R-3", "property": "band gap", "method": {"name": "HSE06, without phonons or spin–orbit coupling, but for the values that name the coupling", "program": "dft", "known_error": "In our tests on 44 magnetic insulators of 3d metals, HSE06 missed the measured gap, mostly an edge of absorption, by 0.7 eV on average, and was usually too wide."}, "notes": ["HSE06's band edges were sought on its k-mesh, at points where the ground state's bands lie at or near their edges, and where its own levels pointed to a narrower gap. So a place that symmetry doesn't fix is usually taken from those bands, and is only rough.", "Excitations within a partly filled d shell can absorb light far below this gap.", "That is with the moments along c, and is only an estimate, since a magnet's band edges may be other states in the two methods.", "Coordinates of k are in the reciprocal axes of the conventional cell.", "The remaining notes are on the crystal's structure and ground state.", "r²SCAN+U+rVV10 can choose the wrong magnetic order, or give one to a crystal that really has none."], "caution": "The crystal's structure or ground state is in some doubt; see the notes after the results.", "structure": {"cell": {"a": 6.307, "c": 27.042}, "sites": [["Tl", "3a", 0, 0, 0], ["Y", "3b", 0, 0, 0.5], ["Co", "6c", 0, 0, 0.2522], ["Cl", "6c", 0, 0, 0.3336], ["Cl", "18f", 0.0013, 0.3179, 0.1099]], "relaxed_in": "r²SCAN+U+rVV10 (U = 2.3 eV on Co)", "starting_structure": "a calculated one from the Alexandria database"}, "values": {"band_gap_eV": 4.32, "gap_type": "indirect, but nearly direct", "valence_top_at": "near k = (0.67, −0.36, 0.43)", "conduction_bottom_at": "zone-boundary point k = (0.5, 0, 0.5)", "least_direct_gap_eV": 4.35, "least_direct_gap_at": "near k = (0.67, −0.36, 0.43)", "band_gap_with_spin_orbit_eV": 4.31, "sizes_of_the_largest_moments_within_atomic_spheres_μB": {"Co": 2.57}}, "ground_state": {"method": "r²SCAN+U+rVV10", "program": "dft", "energy_above_hull_meV_per_atom": 78, "band_gap_eV": 3.22, "band_gap_with_spin_orbit_eV": 3.21, "magnetic_order": "antiferromagnetic", "kind_of_order_is_decided_in_this_method": false}, "notes_on_the_results": {"notes": ["The gap with spin–orbit coupling is HSE06's, less the 0.01 eV that the coupling takes from the gap in r²SCAN+U+rVV10 on this structure.", "The remaining notes are on the crystal's structure and ground state.", "The magnetic order is undecided, since the lowest states are too close to rank with confidence.", "The gap depends on the order: in r²SCAN+U+rVV10 and on the same k-points, another state, with a net moment of 6.0 μB per formula unit, has a gap that is 0.17 eV narrower."]}, "run_times": {"this_property": ["HSE06 single point with band energies (12 atoms, 25 k-points, bands at 4 k-points, spin-polarised): 64 s on 16 vCPUs (Intel Xeon)."]}}